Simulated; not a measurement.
{"formula": "La5Bi2O12", "space_group": "C2/m", "property": "relaxed structure and formation energy", "method": {"name": "r²SCAN", "program": "dft", "known_error": "On oxides and halides in our tests, it missed measured formation enthalpies by 0.07 eV per atom and volumes by 1% on average. Its competing phases and elements may have used any of our builds. Put on one zero, their energies agreed within 0.13 meV per atom in nine of ten, but about one magnetic run in fifty ended in another state."}, "notes": ["A learned potential took the relaxation's first steps, and DFT finished it. No distortion of lower symmetry was looked for, except any that an order of spins or orbitals brings, so the crystal may be unstable against one.", "The values with spin–orbit coupling rest on a further run, with no atom moved. All the others leave it out. In our tests on four compounds of Pb, formation energies lay 0.12 eV per atom below measured enthalpies on average without the coupling, and 0.03 below with it.", "The hull is built from a list of measured and predicted phases of these elements, in the same method. Most of those were relaxed by a learned potential and then loosely by DFT, which in a few left the potential's cell as it was.", "Without spin–orbit coupling, which lowers free atoms of Tl, Pb, Bi and Po, the cohesive energy is too high.", "The states at the Fermi level are averaged over about 0.1 eV.", "A label such as La1 counts that element's sites, in the structure's order.", "The formation energy is relative to double hcp La, rhombohedral Bi and O₂ molecules.", "Our list of phases has no other structure of this formula, so none was compared."], "caution": "Some of these results are doubtful; see the notes after them.", "values": {"formation_energy_eV_per_atom": -2.794, "energy_above_hull_meV_per_atom": 83, "cohesive_energy_eV_per_atom": 5.86, "band_gap_eV": 0.0, "states_at_fermi_level_per_eV_per_atom": 0.12, "unenhanced_sommerfeld_coefficient_mJ_per_K2_per_mol_of_atoms": 0.29, "density_g_per_cm3": 6.84, "volume_Å3_per_atom": 16.67, "magnetic_order": "none", "formation_energy_with_spin_orbit_eV_per_atom": -2.745, "band_gap_with_spin_orbit_eV": 0.0, "states_at_fermi_level_with_spin_orbit_per_eV_per_atom": 0.12, "dimensions_of_bonding": 3, "is_polar": false, "nearest_neighbours_Å": {"Bi–O": 2.12, "La–O": 2.42}, "neighbours": {"La1": "6 O (2 at 2.45 and 4 at 2.52 Å) [LaO₆ octahedron, angles 78 to 102°]", "La2 and La3": "7 O at 2.42 to 2.61 Å", "Bi": "6 O (2 at 2.12, 2 at 2.15 and 2 at 2.20 Å) [BiO₆ octahedron, angles 84 to 95°]", "O1": "2 Bi at 2.15 Å (94° apart) and 1 La at 2.45 Å", "O2": "2 Bi at 2.20 Å (96° apart) and 2 La at 2.54 and 2.61 Å", "O3": "4 La at 2.42 to 2.52 Å", "O4": "1 Bi at 2.12 Å and 3 La (1 at 2.43, 1 at 2.58 and 1 at 2.61 Å)"}, "shortest_distances_of_other_pairs_Å": {"Bi–Bi": 3.14, "La–Bi": 3.64, "La–La": 3.66}, "lowest_mixture_of_other_formulas": [{"formula": "La3BiO7", "space_group": "Cmcm", "share_of_atoms": 0.868, "formation_energy_eV_per_atom": -2.929, "structure_is_from": "Alexandria"}, {"formula": "La3Bi5O12", "space_group": "I-43m", "share_of_atoms": 0.105, "formation_energy_eV_per_atom": -2.251, "structure_is_by_analogy": true}, {"formula": "La2O3", "space_group": "P-3m1", "share_of_atoms": 0.026, "formation_energy_eV_per_atom": -3.683, "structure_is_from": "the Materials Project"}], "energy_above_that_mixture_meV_per_atom": 83}, "structure": {"cell": {"a": 13.191, "b": 6.405, "c": 7.855, "beta": 107.38}, "sites": [["La", "2a", 0, 0, 0], ["La", "4i", 0.2997, 0, 0.1352], ["La", "4i", 0.3033, 0, 0.6706], ["Bi", "4h", 0, 0.2451, 0.5], ["O", "4i", 0.001, 0, 0.6882], ["O", "4i", 0.4987, 0, 0.6871], ["O", "8j", 0.1552, 0.2475, 0.0755], ["O", "8j", 0.1676, 0.2694, 0.585]], "relaxed_in": "r²SCAN", "before_relaxation": {"source": "a calculated one from the Alexandria database", "space_group": "C2/m", "cell": {"a": 13.267, "b": 6.434, "c": 7.912, "beta": 107.43}, "sites": [["La", "2a", 0, 0, 0], ["La", "4i", 0.2989, 0, 0.1349], ["La", "4i", 0.3034, 0, 0.6717], ["Bi", "4h", 0, 0.2452, 0.5], ["O", "4i", 0.0006, 0, 0.6919], ["O", "4i", 0.4985, 0, 0.6901], ["O", "8j", 0.1555, 0.2475, 0.0755], ["O", "8j", 0.1696, 0.2698, 0.5868]]}}, "notes_on_the_results": {"notes": ["Through its 6 O, La1 shares edges with 2 La, and corners with 8 La (La–O–La 124 to 126°) and 4 Bi. Through its 7 O, La2 shares edges with 7 La and 2 Bi, and corners with 3 La. Through its 7 O, La3 shares edges with 6 La and 2 Bi, and corners with 3 La and 2 Bi. Through its 6 O, Bi shares edges with 4 La and 2 Bi, and corners with 4 La.", "The relaxed crystal is itself among the listed phases, one from Alexandria.", "No lower state came from starting with parallel spins.", "By the formula's charges, its Bi has a partly filled s shell, so in the real crystal those ions may split into two valences and open a gap. In our tests BaBiO₃, SrBiO₃ and BiO₂ were metals with one Bi site, but had gaps in lower forms with two."]}, "run_times": {"relaxation_and_ground_state": ["The learned potential PET-MAD, first guess at the structure, which DFT may not use (19 atoms): 17 s on 4 vCPUs (AMD EPYC).", "r²SCAN single point, 2 runs (19 atoms): 15 s (60 k-points, light settings) and 23 s (36 k-points, spin-polarised) on 4 vCPUs (AMD EPYC).", "r²SCAN single point, 3 runs (19 atoms): from 8 s (60 k-points, spin-polarised, light settings) to 18 s (300 k-points) on 16 vCPUs (AMD EPYC), summing to 36 s.", "r²SCAN relaxation (19 atoms, 135 k-points, 6 steps): 20 s on 16 vCPUs (AMD EPYC).", "r²SCAN single point with band energies (19 atoms, 144 k-points, bands at 218 k-points): 25 s on 16 vCPUs (AMD EPYC).", "r²SCAN single point with density of states (19 atoms, 60 k-points, 480-point k-mesh for the density of states): 18 s on 16 vCPUs (AMD EPYC).", "r²SCAN+SOC single point with density of states (19 atoms, 60 k-points, 480-point k-mesh for the density of states): 80 s on 16 vCPUs (AMD EPYC).", "Together these used 51 vCPU-minutes."]}}